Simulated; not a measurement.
{"formula": "SrCu2GaAl2", "space_group": "Cmcm", "property": "plasma frequency and Fermi velocity", "method": {"name": "r²SCAN", "program": "The DFT code and BoltzTraP2 26.3.1", "known_error": "In our tests on 28 metals, its plasma frequencies missed the measured ones by 13% in the median and were mostly too high, most of all in the magnets Fe and FeSn, at 1.7 and 2.6 times the measured."}, "notes": ["BoltzTraP2 interpolated the bands from 1070 irreducible k-points. The sums over the Fermi surface are at 300 K, without spin–orbit coupling. The plasma frequency is Drude's, unscreened. All electrons are taken to have one mean free path λ, which isn't calculated. Correlations that make electrons heavier are left out."], "structure": {"cell": {"a": 10.449, "b": 8.116, "c": 5.138}, "sites": [["Sr", "4c", 0, 0.1655, 0.25], ["Cu", "8e", 0.2951, 0, 0], ["Ga", "4c", 0, 0.5746, 0.25], ["Al", "8g", 0.1974, 0.7718, 0.25]], "relaxed_in": "r²SCAN", "starting_structure": "a calculated one from the Open Quantum Materials Database"}, "values": {"plasma_frequency_eV": 3.12, "rms_fermi_velocity_1e5_m_per_s": 6.11, "resistivity_times_mean_free_path_1e-16_ohm_m2": 33.8, "lowest_plasma_frequency_eV": 1.71, "highest_plasma_frequency_eV": 3.82, "resistivity_times_mean_free_path_along_best_axis_1e-16_ohm_m2": 23.3, "resistivity_times_mean_free_path_along_worst_axis_1e-16_ohm_m2": 86.7}, "ground_state": {"method": "r²SCAN", "program": "dft", "energy_above_hull_meV_per_atom": 65, "magnetic_order": "none"}, "notes_on_the_results": {"notes": ["The plasma frequency is 3.82 eV along b, 3.41 along c and 1.71 along a, with a root mean square of 3.12. On their own k-mesh, these sums have 0.18 states per eV and atom at the Fermi level.", "The resistivity times λ is 23.3 × 10⁻¹⁶ Ω m² along b, 29.2 along c and 86.7 along a, with a harmonic mean of 33.8."]}, "run_times": {"this_property": ["r²SCAN single point with band energies, 7 runs (12 atoms, 200 k-points): from 8 s (bands at 64 k-points) to 31 s (bands at 1,070 k-points) on 16 vCPUs (AMD EPYC), summing to 1.8 min.", "BoltzTraP2, band interpolation and Boltzmann transport, 4 runs (12 atoms): from 4 s (7 bands, 173 irreducible k-points) to 9 s (7 bands, 1,070 irreducible k-points) on 4 vCPUs, summing to 24 s.", "Together these used 31 vCPU-minutes."]}}